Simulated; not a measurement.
{"formula": "C12H10Cl2N4Zn", "space_group": "C2/c", "property": "effective masses", "method": {"name": "r²SCAN+rVV10 without spin–orbit coupling or phonons, as the bare bands' conductivity masses, averaged over each edge's carriers at 300 K", "program": "The DFT code and BoltzTraP2 26.3.1"}, "notes": ["A carrier's mass is the harmonic mean over directions.", "The distance to the next band is the least at one k-point, among the states within 0.1 eV of the edge.", "Values are capped at 50 mₑ. A heavier mass is only rough, and the interpolation's noise can make it far too light.", "Coordinates of k are in the reciprocal axes of the conventional cell.", "The remaining notes are on the crystal's structure and ground state.", "The gap in r²SCAN+rVV10 is typically 20 to 30% too narrow, by our tests."], "caution": "Some of these results are doubtful; see the notes after them.", "values": {"electron_mass_mₑ": 5.6, "electron_masses_by_direction_mₑ": {"along a": 3.3, "along b": 4.2, "normal to the ab plane": "over 50"}, "electron_density_of_states_mass_mₑ": 7.3, "effective_density_of_conduction_states_at_300_K_per_cm3": 5e+20, "conduction_bottom_at": "Γ", "distance_to_the_next_conduction_band_eV": 0.0, "hole_mass_mₑ": 5.2, "hole_masses_by_direction_mₑ": {"along a": 2.6, "along b": 5.2, "normal to the ab plane": "over 50"}, "hole_density_of_states_mass_mₑ": 9.2, "effective_density_of_valence_states_at_300_K_per_cm3": 7e+20, "valence_top_at": "zone-boundary point k = (1, 0, 0)", "distance_to_the_next_valence_band_eV": 0.0}, "structure": {"cell": {"a": 12.773, "b": 6.321, "c": 16.175, "beta": 91.95}, "sites": [["Zn", "4e", 0, 0.0294, 0.25], ["C", "8f", 0.01, 0.1688, 0.4242], ["C", "8f", 0.0619, 0.2962, 0.4795], ["C", "8f", 0.1143, 0.3638, 0.3533], ["C", "8f", 0.1915, 0.4143, 0.9666], ["C", "8f", 0.2121, 0.2383, 0.9182], ["C", "8f", 0.2291, 0.4267, 0.0482], ["N", "8f", 0.0439, 0.2109, 0.3461], ["N", "8f", 0.1277, 0.4203, 0.4338], ["H", "8f", 0.0503, 0.0536, 0.0661], ["H", "8f", 0.0579, 0.3124, 0.5456], ["H", "8f", 0.1573, 0.4332, 0.3039], ["H", "8f", 0.1815, 0.2272, 0.8549], ["H", "8f", 0.2135, 0.4356, 0.5858], ["Cl", "8f", 0.1281, 0.1754, 0.7006]], "relaxed_in": "r²SCAN+rVV10", "starting_structure": "a measured one from the Crystallography Open Database"}, "ground_state": {"method": "r²SCAN+rVV10", "program": "dft", "energy_above_hull_meV_per_atom": 210, "magnetic_order": "none"}, "notes_on_the_results": {"notes": ["Electrons, whose edge lies at Γ: 3.34 mₑ along a, 4.21 along b and 270 normal to the ab plane, with a harmonic mean of 5.55. Their density-of-states mass, with all bands and valleys, is 7.32 mₑ. At the edge's own wavevector, the next band lies 0.02 eV higher. Among the states within 0.1 eV of the edge, that vertical distance falls to zero.", "Holes, whose edge lies at the zone-boundary point k = (1, 0, 0): 2.57 mₑ along a, 5.24 along b and 530 normal to the ab plane, with a harmonic mean of 5.16. Their density-of-states mass, with all bands and valleys, is 9.18 mₑ. At the edge's own wavevector, the next band lies 0.01 eV lower. Among the states within 0.1 eV of the edge, that vertical distance falls to zero.", "The remaining notes are on the crystal's structure and ground state.", "Its volume ends 5% smaller than in the measured structure from which it began. The calculation leaves out thermal and zero-point expansion."], "on_the_method": {"known_error": "We have no test on bands as narrow as its electrons' and holes', whose masses depend strongly on the functional, and whose real carriers often hop as small polarons."}}, "run_times": {"this_property": ["r²SCAN+rVV10 single point with band energies, 7 runs (58 atoms, 16 k-points): from 11 s (bands at 1 k-point) to 97 s (bands at 320 k-points) on 16 vCPUs (AMD EPYC), summing to 5.5 min.", "BoltzTraP2, band interpolation and Boltzmann transport (58 atoms, 8 bands, 473 irreducible k-points): 12 s on 4 vCPUs (AMD EPYC).", "Together these used 89 vCPU-minutes."]}}